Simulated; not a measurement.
{"formula": "In8Ga6Sn", "space_group": "R-3", "property": "relaxed structure and formation energy", "method": {"name": "r²SCAN", "program": "dft", "known_error": "On alloys and other crystals with few anions or none in our tests, it missed measured formation enthalpies by 0.05 eV per atom and volumes by 1.5% on average. Its competing phases and elements may have used any of our builds. Put on one zero, their energies agreed within 0.13 meV per atom in nine of ten, but about one magnetic run in fifty ended in another state."}, "notes": ["A learned potential took the relaxation's first steps, and DFT finished it. No distortion of lower symmetry was looked for, except any that an order of spins or orbitals brings, so the crystal may be unstable against one.", "The hull is built from a list of measured and predicted phases of these elements, in the same method. Most of those were relaxed by a learned potential and then loosely by DFT, which in a few left the potential's cell as it was.", "The states at the Fermi level are averaged over about 0.1 eV.", "A label such as In1 counts that element's sites, in the structure's order.", "The formation energy is relative to tetragonal In, α-Ga and grey Sn.", "Our list of phases has no other structure of this formula, so none was compared.", "r²SCAN puts grey tin, the reference for Sn, about 0.1 eV per atom too far below white tin, the metal (against the real difference in Mehl et al., arXiv:2010.07168). So a metal's formation energy can be about 0.1 eV too high for each Sn atom, as our fit to measured intermetallics also finds, with a wide scatter. That changes its energy above the hull only where elemental Sn is a competing phase."], "values": {"formation_energy_eV_per_atom": 0.073, "energy_above_hull_meV_per_atom": 83, "cohesive_energy_eV_per_atom": 2.56, "band_gap_eV": 0.0, "states_at_fermi_level_per_eV_per_atom": 0.45, "unenhanced_sommerfeld_coefficient_mJ_per_K2_per_mol_of_atoms": 1.06, "density_g_per_cm3": 6.75, "volume_Å3_per_atom": 23.87, "magnetic_order": "none", "formation_energy_with_spin_orbit_eV_per_atom": 0.073, "band_gap_with_spin_orbit_eV": 0.0, "states_at_fermi_level_with_spin_orbit_per_eV_per_atom": 0.45, "dimensions_of_bonding": 3, "is_polar": false, "nearest_neighbours_Å": {"Ga–Ga": 2.8, "In–Ga": 2.87, "In–Sn": 3.09, "In–In": 3.12}, "neighbours": {"In1": "6 In (3 at 3.12 and 3 at 3.31 Å), 3 Ga at 3.14 Å and 1 Sn at 3.14 Å", "In2": "4 Ga (1 at 2.87, 2 at 2.98 and 1 at 3.06 Å), 1 Sn at 3.09 Å and 3 In (1 at 3.12, 1 at 3.18 and 1 at 3.31 Å)", "Ga": "4 Ga (2 at 2.80 and 2 at 3.05 Å) and 5 In at 2.87 to 3.14 Å", "Sn": "8 In (6 at 3.09 and 2 at 3.14 Å)"}, "lowest_mixture_of_other_formulas": [{"formula": "In", "space_group": "Cmce", "share_of_atoms": 0.533, "formation_energy_eV_per_atom": -0.019, "lies_below_the_elements_reference": true, "structure_is_by_analogy": true}, {"formula": "Ga", "share_of_atoms": 0.4}, {"formula": "Sn", "share_of_atoms": 0.067}], "energy_above_that_mixture_meV_per_atom": 83}, "structure": {"cell": {"a": 9.323, "c": 14.266}, "sites": [["In", "6c", 0, 0, 0.2204], ["In", "18f", 0.0221, 0.3828, 0.5722], ["Ga", "18f", 0.0052, 0.1757, 0.4092], ["Sn", "3a", 0, 0, 0]], "relaxed_in": "r²SCAN", "before_relaxation": {"source": "a calculated one from the Alexandria database", "space_group": "R-3", "cell": {"a": 9.436, "c": 14.489}, "sites": [["In", "6c", 0, 0, 0.2249], ["In", "18f", 0.0257, 0.3874, 0.5726], ["Ga", "18f", 0.0112, 0.1822, 0.411], ["Sn", "3a", 0, 0, 0]]}}, "notes_on_the_results": {"notes": ["The values with spin–orbit coupling rest on a further run, with no atom moved. All the others leave it out. The coupling's change in the states at the Fermi level is only rough, above all near a band's edge, since its tetrahedra aren't corrected for the bands' curvature.", "No moments survive from a start with parallel spins."]}, "run_times": {"relaxation_and_ground_state": ["The learned potential PET-MAD, first guess at the structure, which DFT may not use (15 atoms): 16 s on 4 vCPUs (AMD EPYC).", "r²SCAN single point, 2 runs (15 atoms): 8 s (108 k-points, light settings) and 16 s (32 k-points, spin-polarised) on 4 vCPUs.", "r²SCAN single point, 2 runs (15 atoms): 8 s (108 k-points, spin-polarised, light settings) and 11 s (7×7×7 k-mesh) on 16 vCPUs (AMD EPYC).", "r²SCAN relaxation (15 atoms, 112 k-points, 6 steps): 12 s on 16 vCPUs (AMD EPYC).", "r²SCAN single point with band energies (15 atoms, 162 k-points, bands at 112 k-points): 20 s on 16 vCPUs (AMD EPYC).", "r²SCAN single point with density of states (15 atoms, 50 k-points, 400-point k-mesh for the density of states): 13 s on 16 vCPUs (AMD EPYC).", "r²SCAN+SOC single point with density of states (15 atoms, 50 k-points, 400-point k-mesh for the density of states): 28 s on 16 vCPUs (AMD EPYC).", "Together these used 27 vCPU-minutes."]}}